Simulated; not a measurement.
{"formula": "Sr2CrO4", "space_group": "Pnma", "property": "refractive index and optical absorption", "method": {"name": "r²SCAN+U by independent particles, moved to HSE06's gap, without excitons, local fields, phonons or spin–orbit coupling", "program": "dft", "known_error": "We have no test on magnets, and in our tests on 54 other crystals with direct gaps over 1.2 eV, it missed the refractive index measured below the gap by 3% on average."}, "notes": ["In a magnet one shift for all transitions is crude, and those within an ion's own shell, which colour many such crystals, are missing.", "The onsets share the error of HSE06's gap. In our tests on 44 magnetic insulators of 3d metals, HSE06 missed the measured gap, mostly an edge of absorption, by 0.7 eV on average, and was usually too wide.", "The remaining notes are on the crystal's structure and ground state.", "In our tests on oxides, the gap in r²SCAN with a U missed measured ones by 0.5 eV on average, and was about as often too wide as too narrow.", "r²SCAN+U can choose the wrong magnetic order, or give one to a crystal that really has none."], "caution": "The crystal's structure or ground state is in some doubt; see the notes after the results.", "values": {"refractive_index_at_long_wavelengths": 1.91, "electronic_permittivity": 3.63, "refractive_index_at_589_nm": 1.95, "refractive_index_at_589_nm_by_polarisation": {"along a": 2.01, "along b": 1.95, "along c": 1.9}, "birefringence_at_long_wavelengths": 0.099, "birefringence_at_589_nm": 0.111, "abbe_number": 24, "onset_of_direct_absorption_at_1_per_μm_eV": 3.38, "onset_above_band_gap_eV": 0.31, "onset_of_direct_absorption_at_10_per_μm_eV": 3.75, "direct_absorption_at_589_nm_per_μm": 0, "efficiency_of_an_ideal_solar_cell_0.5_μm_thick_by_direct_absorption_percent": 1.8}, "structure": {"cell": {"a": 7.212, "b": 5.728, "c": 10.095}, "sites": [["Sr", "4c", 0.0032, 0.25, 0.1977], ["Sr", "4c", 0.3578, 0.25, 0.9385], ["Cr", "4c", 0.2885, 0.25, 0.5788], ["O", "4c", 0.029, 0.25, 0.9306], ["O", "4c", 0.1799, 0.25, 0.4189], ["O", "8d", 0.1932, 0.501, 0.6525]], "relaxed_in": "r²SCAN+U (U = 1 eV on Cr)", "starting_structure": "a guess, made by putting other elements into another crystal's structure, and relaxing or resizing it with learned potentials"}, "ground_state": {"method": "r²SCAN+U", "program": "dft", "energy_above_hull_meV_per_atom": 27, "magnetic_order": "ferromagnetic", "kind_of_order_is_decided_in_this_method": false}, "notes_on_the_results": {"notes": ["Every transition is moved up by 1.44 eV, which makes the least direct gap 3.08 eV, as in HSE06. That is also its band gap.", "The transition across r²SCAN+U's least direct gap, at Γ, is forbidden or nearly so: its Kane energy 2|p|²/m is under 0.01 eV. No transition at that point up to 3.0 eV higher has a mean Kane energy of 1 eV.", "Direct absorption that is under 1 per μm, but can still matter in a thick piece, begins at the least direct gap of 3.08 eV.", "Some polarisation reaches 1 per μm at 3.29 eV, and at 3.56 eV all of them do, a spread of 0.26 eV. By axis, it is first reached at 3.56 eV along a, 3.29 eV along b and 3.53 eV along c.", "Up to 10 eV, the mean ε₂, smoothed by 0.1 eV, has peaks of 1.1 at 3.9 eV, 4.9 at 7.2 eV and 5.6 at 8.5 eV.", "Sunlight (AM1.5G) offers 1.5 mA/cm² above the band gap of 3.08 eV, of which a film 500 nm thick on a mirror, with no reflection at its front, absorbs 0.7. With only the radiative loss of a perfect absorber with that gap, a film's efficiency would be 1.8%.", "The remaining notes are on the crystal's structure and ground state.", "The crystal lies 27 meV per atom above another structure of this formula, a measured one (COD 1539958) in space group Pna2_1.", "The magnetic order is undecided, since the lowest states are too close to rank with confidence.", "The gap depends on the order: in r²SCAN+U and on the same k-points, another state, with opposed spins and no net moment, has a gap that is 0.19 eV wider."]}, "run_times": {"this_property": ["HSE06 single point with band energies (28 atoms, 16 k-points, bands at 5 k-points, spin-polarised): 1.8 min on 16 vCPUs (Intel Xeon).", "r²SCAN+U single point with independent-particle optics (28 atoms, 126 k-points, 268 bands, k·p interpolation between the k-points, spin-polarised): 68 s on 16 vCPUs (AMD EPYC).", "r²SCAN+U single point with independent-particle optics (28 atoms, 126 k-points, 1 k-point for the optics, 101 empty bands, spin-polarised): 2.5 min on 16 vCPUs (Intel Xeon).", "Together these used 87 vCPU-minutes."]}}